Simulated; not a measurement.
{"material": "amorphous Zr₃₉Hf₃₅Al₂₆ oxide", "family": "amorphous high-κ oxides", "design": {"base": "Hf", "second": "Al", "second_percent": 26, "third": "Zr", "third_percent": 39, "fourth": null, "fourth_percent": 0, "nitrogen": 0}, "nominal_atomic_percent": {"Al": 9.06, "Hf": 12.2, "O": 65.16, "Zr": 13.59}, "method": "One cell of this glass, which learned potentials quenched from the melt and DFT then relaxed. One cell's values scatter about the glass's. Springs kept the hot anions from pairing. So fast a quench leaves more disorder than a real glass has, and the composition may really crystallise or unmix. VASP then calculated the cells in r²SCAN+rVV10 at one k-point, without spin. A cell counts as relaxed if no force is over 0.15 eV/Å. A learned potential proposes how the ions follow a strain or a field, and directions in which it slides are pinned. That can leave one cell's modulus a fifth too high. The moduli are Voigt's averages, an upper bound. Neighbours are counted within 1.32 times the cation's usual distance to its three nearest anions, and their means are over the cations. The mean bond length averages each kind of bond's median. The formation energy is from the elements' crystals and molecules, whose runs had their own cutoff and k-meshes, with no correction. The electrons' responses are plain r²SCAN's. The spectrum is of independent electrons on a finer mesh, with the empty bands raised by HSE06's shift. Tauc's line is fitted where α is 30,000 to 200,000 per cm, and no gap is given where it ends well below the cells' lowest transitions. The index is at 633 nm, from ε∞ in a finite field, with that spectrum's dispersion.", "check_against_measurements": {"summary": "Against measurements on dense films and bulk glasses of oxides and oxynitrides, this method's mean error, and its root-mean-square error in a change, were: density 1% low and 5% (45 cases); Young's modulus 18% low and 21% (29 cases); index 1% high and 3% (34 cases); dielectric constant κ 3% low and 37% (76 cases); Tauc gap 13% low and 23% (31 cases, and 1 with no value). Over amorphous materials of all sorts, they were 1% high and 2% for 50 bond lengths, and 1% high and 13% for 53 coordination numbers. No formation energy or thermal conductivity was compared.", "properties": {"density": {"bar": "met", "least_change_taken_as_resolved": "12%"}, "Young's modulus": {"bar": "missed, with an error in a change of 21% (23% among films), against a bar of 11% and 64% for predicting no change", "least_change_taken_as_resolved": "26%"}, "refractive index": {"bar": "missed, with an error in a change of 4.1% among films, against a bar of 3.5% and 19% for predicting no change", "least_change_taken_as_resolved": "7%"}, "dielectric constant κ": {"bar": "missed, with an error in a change of 37% (45% among films), against a bar of 15% and 90% for predicting no change", "least_change_taken_as_resolved": "57%"}, "Tauc gap": {"bar": "missed, with an error in a change of 23%, against a bar of 9% and 39% for predicting no change", "least_change_taken_as_resolved": "26%"}, "mean bond length": {"bar": "missed, with an error in a change of 2.7% among films, against a bar of 2% and 22% for predicting no change", "least_change_taken_as_resolved": "4%"}, "mean coordination number": {"bar": "missed, with an error in a change of 13% (15% among films), against a bar of 10% and 69% for predicting no change", "least_change_taken_as_resolved": "17%"}}}, "known_limit": "In the comparison with measurements, five of nine films with much La or Zr had a calculated κ of 1.6 to 1.8 times the measured one, though two of LaLuO₃ had a third too little. So a rise in κ that comes from adding either may not be real.", "atoms_in_the_cell": {"Al": 8, "Hf": 12, "O": 64, "Zr": 14}, "density_g_per_cm3": 6.674, "youngs_modulus_gpa": 151.847, "mean_coordination": 6.265, "mean_bond_length_angstrom": 2.073, "formation_energy_ev_per_atom": -3.587, "bulk_modulus_gpa": 123.919, "shear_modulus_gpa": 58.593, "failures": [], "structure_from_the_learned_potential": {"cubic_cell_side_angstrom": 10.519, "positions_angstrom": {"Al": [[0.146, 5.025, 0.277], [3.722, 5.407, 4.907], [6.979, 7.421, 1.659], [10.442, 7.557, 7.548], [6.61, 6.316, 5.929], [6.755, 9.919, 3.309], [3.069, 2.713, 3.603], [7.692, 4.472, 0.681]], "Hf": [[10.051, 2.039, 8.865], [7.733, 1.254, 0.986], [9.65, 9.661, 2.527], [0.457, 1.248, 5.607], [8.001, 3.026, 5.783], [6.828, 8.34, 8.422], [3.613, 7.041, 7.346], [8.728, 5.081, 8.45], [3.974, 7.756, 2.926], [9.057, 6.785, 3.977], [2.305, 7.868, 0.232], [1.415, 8.607, 5.018]], "O": [[7.618, 5.033, 6.719], [10.421, 3.903, 9.477], [7.471, 3.332, 3.951], [4.294, 0.925, 7.347], [2.855, 5.055, 6.656], [4.813, 3.954, 5.106], [9.539, 3.367, 7.235], [3.465, 1.269, 0.536], [0.098, 5.88, 5.047], [0.032, 5.785, 7.633], [5.96, 0.173, 1.902], [8.849, 1.133, 5.592], [5.565, 6.781, 8.244], [1.686, 7.884, 7.007], [1.771, 2.617, 6.688], [5.944, 1.301, 10.315], [4.619, 3.01, 8.68], [8.869, 3.153, 1.216], [6.458, 2.351, 6.752], [7.064, 7.674, 10.407], [6.625, 5.686, 1.571], [0.334, 10.315, 4.152], [4.099, 4.767, 0.322], [2.569, 6.873, 4.531], [5.533, 9.668, 9.186], [8.247, 1.687, 9.456], [6.969, 4.716, 9.557], [10.455, 0.62, 7.457], [4.331, 3.096, 2.495], [4.556, 5.856, 3.323], [8.149, 0.528, 2.884], [4.555, 7.779, 0.771], [1.072, 4.249, 1.573], [1.746, 1.899, 2.748], [0.653, 6.69, 0.027], [10.238, 1.064, 1.655], [2.289, 4.281, 4.197], [3.047, 9.459, 1.699], [6.216, 10.252, 4.963], [8.756, 7.291, 8.506], [1.943, 10.342, 6.154], [2.457, 6.812, 1.93], [6.493, 3.2, 1.309], [0.565, 9.121, 1.015], [8.996, 5.641, 0.086], [8.285, 8.871, 3.99], [8.564, 9.827, 0.558], [7.482, 10.177, 7.687], [4.872, 6.446, 5.842], [3.23, 6.757, 9.298], [0.234, 8.741, 8.895], [2.84, 9.559, 9.697], [9.751, 5.277, 2.823], [4.151, 8.876, 6.959], [10.396, 3.048, 4.697], [3.579, 1.678, 4.939], [6.004, 8.31, 2.836], [1.073, 1.014, 9.702], [7.25, 6.044, 4.291], [9.912, 8.445, 6.07], [0.321, 7.857, 3.43], [3.283, 9.208, 4.217], [8.727, 7.645, 1.97], [7.195, 7.913, 6.429]], "Zr": [[3.96, 2.928, 6.734], [1.241, 5.791, 3.154], [6.117, 1.121, 8.334], [8.241, 9.705, 5.872], [4.258, 10.341, 5.598], [0.857, 4.462, 6.268], [9.421, 7.941, 10.466], [5.895, 4.279, 3.145], [5.226, 6.149, 10.148], [4.649, 2.905, 0.328], [10.353, 2.949, 2.592], [1.62, 10.042, 8.194], [1.665, 0.48, 1.118], [4.68, 10.086, 0.453]]}}, "structure_relaxed_by_dft": {"cubic_cell_side_angstrom": 10.505, "positions_angstrom": {"Al": [[10.354, 4.954, 0.568], [3.717, 5.411, 4.891], [6.733, 7.502, 1.573], [10.471, 7.557, 7.549], [6.603, 6.293, 5.894], [6.772, 9.876, 3.351], [3.063, 2.714, 3.593], [7.604, 4.465, 0.641]], "Hf": [[10.071, 2.113, 8.899], [7.737, 1.203, 0.964], [9.646, 9.66, 2.533], [0.483, 1.246, 5.635], [7.985, 3.027, 5.812], [6.784, 8.315, 8.355], [3.61, 7.027, 7.346], [8.745, 5.107, 8.439], [3.99, 7.758, 2.948], [8.988, 6.756, 3.796], [2.1, 7.864, 0.205], [1.392, 8.608, 4.994]], "O": [[7.597, 5.014, 6.716], [10.322, 3.997, 9.534], [7.515, 3.32, 3.959], [4.253, 0.912, 7.34], [2.853, 5.085, 6.618], [4.838, 3.975, 5.116], [9.549, 3.372, 7.239], [3.499, 1.238, 0.618], [0.008, 5.817, 4.883], [0.032, 5.787, 7.542], [6.029, 0.022, 1.858], [8.87, 1.146, 5.63], [5.541, 6.733, 8.218], [1.717, 7.861, 6.958], [1.761, 2.645, 6.678], [5.944, 1.26, 10.318], [4.621, 2.94, 8.687], [8.925, 3.282, 1.186], [6.414, 2.34, 6.732], [7.122, 7.704, 10.297], [6.584, 5.692, 1.54], [0.344, 10.323, 4.134], [4.051, 4.721, 0.274], [2.531, 6.865, 4.462], [5.487, 9.643, 9.128], [8.26, 1.725, 9.459], [6.864, 4.666, 9.514], [10.486, 0.648, 7.51], [4.347, 3.089, 2.505], [4.539, 5.826, 3.31], [8.148, 0.539, 2.893], [4.918, 7.752, 0.907], [1.094, 4.139, 1.616], [1.754, 1.836, 2.79], [0.5, 6.622, 0.302], [10.211, 1.076, 1.618], [2.295, 4.289, 4.176], [3.072, 9.33, 1.655], [6.231, 10.287, 4.986], [8.786, 7.328, 8.437], [1.962, 10.333, 6.157], [2.559, 6.787, 1.83], [6.514, 3.165, 1.33], [0.555, 9.152, 1.051], [8.82, 5.695, 0.009], [8.319, 8.856, 4.017], [8.576, 9.859, 0.511], [7.479, 10.162, 7.698], [4.861, 6.483, 5.803], [3.245, 6.848, 9.346], [0.427, 8.578, 8.999], [2.826, 9.581, 9.735], [9.768, 5.378, 2.516], [4.193, 8.85, 6.94], [10.404, 3.034, 4.699], [3.586, 1.704, 4.946], [6.004, 8.258, 3.046], [1.116, 1.057, 9.712], [7.236, 5.965, 4.266], [9.981, 8.561, 6.142], [0.287, 7.86, 3.393], [3.262, 9.219, 4.21], [8.55, 7.704, 1.927], [7.215, 7.886, 6.382]], "Zr": [[3.974, 2.93, 6.731], [1.279, 5.802, 3.028], [6.083, 1.111, 8.328], [8.254, 9.706, 5.891], [4.258, 10.329, 5.588], [0.852, 4.477, 6.178], [9.313, 7.911, 10.452], [5.919, 4.284, 3.166], [5.216, 6.08, 10.125], [4.662, 2.874, 0.355], [10.349, 2.868, 2.619], [1.642, 10.052, 8.201], [1.689, 0.469, 1.122], [4.686, 10.012, 0.422]]}}, "run_times": ["melt and quench on the learned potential PET-MAD-S 1.6 (with VASP's single points, to correct its pressure), 6 runs (98 to 103 atoms): 6,511 to 8,681 s each on 4 vCPUs (AMD EPYC).", "r²SCAN+rVV10 relaxation in VASP, 6 runs (98 to 103 atoms): 262 to 781 s each on 16 vCPUs (AMD EPYC, Intel Xeon).", "r²SCAN response to a field in VASP, 4 runs (98 to 103 atoms): 1,046 to 3,095 s each on 16 vCPUs (AMD EPYC, Intel Xeon).", "r²SCAN+rVV10 force constants in VASP, 4 runs (98 to 103 atoms): 415 to 640 s each on 16 vCPUs (AMD EPYC, Intel Xeon).", "r²SCAN+rVV10 elastic constants in VASP, 6 runs (98 to 103 atoms): 731 to 1,365 s each on 16 vCPUs (AMD EPYC).", "HSE06 levels in VASP, 4 runs (98 to 103 atoms): 178 to 349 s each on 16 vCPUs (AMD EPYC, Intel Xeon).", "r²SCAN optical spectrum in VASP, 4 runs (98 to 103 atoms): 566 to 1,332 s each on 16 vCPUs (AMD EPYC, Intel Xeon)."]}